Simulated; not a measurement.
{"title": "C₂H₅* + H* → C₂H₆(g), at two top atoms that face each other across a trough (In–C₂H₅ and As–H) on InAs(110)", "sort": "recombinative desorption", "process": "epitaxy on InAs from the vapour, or its doping, pretreatment or contamination", "equation": "C₂H₅* + H* → C₂H₆(g)", "surface": "InAs(110): unreconstructed, and the face of cleavage rather than the usual one of growth. It is clean but for the reacting site. The site is two top atoms that face each other across a trough (In and As), of which the first bears C₂H₅ and the second H. In the equation, * marks a group on the surface.", "series": [{"series": "recombinative desorption, as the reaction changes (crystal: InAs; face: (110); cover of the other sites: none; site: two top atoms that face each other across a trough)", "what_changes": "the reaction", "here": "C₂H₅* + H* → C₂H₆(g), at two top atoms that face each other across a trough (In–C₂H₅ and As–H)"}, {"series": "recombinative desorption, as the crystal changes (reaction: C₂H₅* + H* → C₂H₆(g); face: (110); cover of the other sites: none; site: two top atoms that face each other across a trough)", "what_changes": "the crystal", "here": "InAs, at two top atoms that face each other across a trough (In–C₂H₅ and As–H)"}, {"series": "recombinative desorption, as the site changes (reaction: C₂H₅* + H* → C₂H₆(g); crystal: InAs; face: (110); cover of the other sites: none)", "what_changes": "the site", "here": "at two top atoms that face each other across a trough (In–C₂H₅ and As–H)"}], "method": {"slab": "The slab has 5 atomic layers, and was built at the bulk's r²SCAN+rVV10 lattice constants. Its lowest layer is held, as is the underside's ending of H. The top's reconstruction and cover were chosen, and weren't tested against others. For this record DFT relaxed all but the 24 held atoms of the slab's 80 (In₃₀As₃₀C₂H₁₈), in a periodic cell of 12.90 by 12.17 Å at 90° (1.57 nm²) that is 27.5 Å high.", "dft": "Plane-wave PAW DFT in our DFT code, with a cutoff of 510 eV (around which the plane waves fade out), a 2×2 mesh of k-points shifted from Γ by 0.5 and 0.5 of a step, Gaussian smearing of 0.02 eV and a dipole correction. Each gas is one molecule in a box, at the same cutoff. Structures were converged on r²SCAN+rVV10's own forces, to 0.03 eV/Å unless a doubt says otherwise, by our optimiser, in which a learned potential only chooses the next point. Each energy is then a single point with a search for lower electronic states, magnetic ones included. The values in HSE06-D3(BJ), rev-vdW-DF2, RPBE and ωB97M-V are such single points on r²SCAN+rVV10's structures, and not those methods' own minima or saddles. RPBE has no dispersion term, so can put a state that dispersion binds, as it does a large adsorbed molecule, far too high.", "search": "Paths were searched with the potential PET-MAD (PET-MAD-S 1.6, learned from r²SCAN without spin), with D3(BJ) added. From 1 choice of reacting atoms it relaxed 106 poses with the bonds half made, tried to climb from 12 of them to saddles, and drove the bonds from 10 other starts, and found 10 paths, repeats included. One of the lowest paths was then tried in DFT. Each saddle has a negative curvature in DFT, and was followed down on both sides. A lower path, or another reaction altogether, may exist.", "zero_point_terms": "They are harmonic, from the vibrations of 16 atoms at and around the reacting bonds, with all the others held. Each is for r²SCAN+rVV10's own states, and needn't suit a method whose value is between others.", "warnings": "The optimiser's points go through the program's interface for dynamics, which can warn of a trajectory's energy whenever the search jumps to an unrelated structure. A real change of electronic state at a given structure shows against its single point, and is then listed as a doubt."}, "known_errors": ["This sort of step missed our check against measurements. Against 6 measured barriers to the desorption of H₂ from Si, Ge and diamond, and of HCl and HBr from Ge, with zero-point terms added and the lowest of our mechanisms for each, r²SCAN+rVV10 was off by 0.33 eV on average (15% of their mean size), and too high in 4. On the same structures the error was 0.34 eV (15%) in HSE06-D3(BJ), 0.43 eV (19%) in rev-vdW-DF2, 0.49 eV (21%) in RPBE. Of 8 differences over 0.3 eV between those cases, r²SCAN+rVV10 had the right sign in 8, and was off by 0.63 eV (39%) on average. Most of the references rest on desorption peaks with an assumed prefactor, and are uncertain by about 15%. The largest misses, on diamond, are each for one mechanism. ", "In 94 random steps of this kind, a second search with two to four times the tries found a path more than 0.1 eV lower, or one with no barrier, in 6, where barriers averaged 1.0 eV. Six slower ones hadn't ended, and neither search can find a mechanism that wasn't among its routes.", "On our structures, mostly of non-metals, VASP's single points repeated 133 of r²SCAN+rVV10's barriers to 0.008 eV on average (1% of their mean size), and 159 reaction energies to 0.012 eV (1%). A finer k-mesh moved such values by under 0.01 eV on average (under 1%), and by 0.17 eV at most.", "Energies are electronic ones, extrapolated to no smearing, with no zero-point, thermal or entropy terms and no spin–orbit coupling. They hold for this slab and coverage, and the slab's size wasn't varied for this case."], "reacting_bonds": {"site_and_mechanism": "the two groups join and leave", "bonds_to_form": ["C74–H73"], "bonds_to_break": ["In8–C74", "As10–H73"]}, "outcome": "One saddle was found on the path.", "values": [{"quantity": "barrier", "definition": "The energy of the saddle less that of the surface before the step.", "eV": {"r²SCAN+rVV10": 0.84, "HSE06-D3(BJ)": 0.92, "rev-vdW-DF2": 0.81, "RPBE": 0.96, "ωB97M-V": 1.22}, "agreement": "The slab's 4 methods with dispersion span 0.41 eV, or 49% of r²SCAN+rVV10's value.", "zero_point_term_to_add_eV": {"r²SCAN+rVV10": -0.06}}, {"quantity": "reverse barrier", "definition": "The energy of the saddle less that of the path's end.", "eV": {"r²SCAN+rVV10": 1.93, "HSE06-D3(BJ)": 2.01, "rev-vdW-DF2": 1.87, "RPBE": 2.08, "ωB97M-V": 2.32}, "agreement": "The slab's 4 methods with dispersion span 0.45 eV, or 23% of r²SCAN+rVV10's value.", "zero_point_term_to_add_eV": {"r²SCAN+rVV10": -0.17}}, {"quantity": "reaction energy", "definition": "The energy of the products apart less that of the surface before the step. It's negative where the step releases energy. The surface after is the lowest of 2 relaxed forms.", "eV": {"r²SCAN+rVV10": -0.81, "HSE06-D3(BJ)": -0.76, "rev-vdW-DF2": -0.85, "RPBE": -1.3, "ωB97M-V": -0.78}, "agreement": "The slab's 4 methods with dispersion agree on the sign, and span 0.09 eV, or 11% of r²SCAN+rVV10's value. RPBE, without dispersion, has the same sign as r²SCAN+rVV10.", "zero_point_term_to_add_eV": {"r²SCAN+rVV10": 0.08}}, {"quantity": "reaction energy before anything leaves", "definition": "The energy of the path's end less that of the surface before the step.", "eV": {"r²SCAN+rVV10": -1.09, "HSE06-D3(BJ)": -1.09, "rev-vdW-DF2": -1.06, "RPBE": -1.12, "ωB97M-V": -1.1}, "agreement": "The slab's 4 methods with dispersion agree on the sign, and span 0.04 eV, or 4% of r²SCAN+rVV10's value. RPBE, without dispersion, has the same sign as r²SCAN+rVV10.", "zero_point_term_to_add_eV": {"r²SCAN+rVV10": 0.11}}, {"quantity": "desorption energy of what leaves", "definition": "The energy of the products apart less that of the path's end. It includes the surface's relaxation afterwards, and no barrier to it was searched for.", "eV": {"r²SCAN+rVV10": 0.28, "HSE06-D3(BJ)": 0.33, "rev-vdW-DF2": 0.2, "RPBE": -0.17, "ωB97M-V": 0.32}, "agreement": "The slab's 4 methods with dispersion agree on the sign, and span 0.13 eV, or 46% of r²SCAN+rVV10's value. RPBE, without dispersion, has the opposite sign to r²SCAN+rVV10.", "zero_point_term_to_add_eV": {"r²SCAN+rVV10": -0.03}}], "rate_constants": {"about": "log₁₀ of rates in s⁻¹ over one saddle at one site, by harmonic transition-state theory. Each takes its method's energies, and r²SCAN+rVV10's quantum vibrations of the atoms that the zero-point terms cover, with those under 50 cm⁻¹ raised to that. The spread is that of the methods with dispersion. It isn't the whole error, since tunnelling, other paths, anharmonic motion and the other atoms' entropy are left out. None is given where a barrier is too low for the theory, or from a molecule that the method binds by under 3kT. They haven't been checked against measurements, and aren't rates of growth or etching.", "tables": [{"of": "From the surface before the step over the saddle.", "rates": [{"celsius": 400, "log10_per_second": {"r²SCAN+rVV10": 6.5, "HSE06-D3(BJ)": 5.9, "rev-vdW-DF2": 6.7, "RPBE": 5.6, "ωB97M-V": 3.7}, "spread_in_decades": 3.0}, {"celsius": 550, "log10_per_second": {"r²SCAN+rVV10": 7.6, "HSE06-D3(BJ)": 7.1, "rev-vdW-DF2": 7.7, "RPBE": 6.9, "ωB97M-V": 5.3}, "spread_in_decades": 2.4}, {"celsius": 700, "log10_per_second": {"r²SCAN+rVV10": 8.3, "HSE06-D3(BJ)": 7.9, "rev-vdW-DF2": 8.5, "RPBE": 7.7, "ωB97M-V": 6.4}, "spread_in_decades": 2.1}]}, {"of": "Backwards from the path's end over the saddle. The molecule can desorb instead, so this doesn't rank gases by how readily they react.", "rates": [{"celsius": 400, "log10_per_second": {"r²SCAN+rVV10": -1.5, "HSE06-D3(BJ)": -2.1, "rev-vdW-DF2": -1.0, "RPBE": null, "ωB97M-V": -4.4}, "spread_in_decades": 3.4}, {"celsius": 550, "log10_per_second": {"r²SCAN+rVV10": 1.0, "HSE06-D3(BJ)": 0.5, "rev-vdW-DF2": null, "RPBE": null, "ωB97M-V": -1.4}}, {"celsius": 700, "log10_per_second": {"r²SCAN+rVV10": null, "HSE06-D3(BJ)": 2.2, "rev-vdW-DF2": null, "RPBE": null, "ωB97M-V": 0.7}}]}]}, "states": {"about": "All of these are r²SCAN+rVV10's, unless a key names another method. An atom's number is its place in the cell, and a bonded neighbour is any atom within about 1.3 times the sum of the covalent radii, which at a saddle can be a mere contact. Energies count from the surface before the step, with any arriving gas far away. An imaginary wavenumber is from DFT's curvature along a direction that the optimiser's model gave, so its size is a lower limit. A slab's gap and edges are those of the whole thin slab at its k-points, surface states and underside included, so they aren't the material's own. Those points omit Γ, so they can overstate even the slab's gap, and serve only to compare states. Where a molecule has no bound empty level, its LUMO is a state of its box. The dipole is the whole cell's, and is positive where its positive end is on top.", "in_order": [{"state": "the surface before the step", "is": "a minimum", "energy_eV": 0.0, "lengths_Å": {"C74–H73": 3.39, "In8–C74": 2.19, "As10–H73": 1.51}, "bonded_neighbours_Å": {"In8": "C74 2.19, As5 2.68, As4 2.69, As20 2.70", "As10": "H73 1.51, In2 2.66, In1 2.66, In22 2.70", "H73": "As10 1.51", "C74": "H79 1.09, H80 1.09, C75 1.52, In8 2.19"}, "bader_charges_e": {"In8": 0.92, "As10": -0.38, "H73": -0.2, "C74": -0.3}, "gap_eV": {"r²SCAN+rVV10": 1.69, "HSE06-D3(BJ)": 2.06}, "band_edges_from_the_vacuum_eV": {"r²SCAN+rVV10": {"highest_filled": -5.26, "lowest_empty": -3.56}, "HSE06-D3(BJ)": {"highest_filled": -5.44, "lowest_empty": -3.38}}, "dipole_e_Å": 0.15}, {"state": "the path's start", "is": "a minimum", "energy_eV": 0.0, "lengths_Å": {"C74–H73": 3.33, "In8–C74": 2.2, "As10–H73": 1.51}}, {"state": "the saddle", "is": "a saddle", "energy_eV": 0.84, "lengths_Å": {"C74–H73": 1.6, "In8–C74": 2.4, "As10–H73": 1.73}, "angles_deg": {"In8–C74–H73": 135, "As10–H73–C74": 161}, "imaginary_wavenumber_per_cm": 1092, "bonded_neighbours_Å": {"In8": "C74 2.40, As4 2.66, As5 2.67, As20 2.68", "As10": "H73 1.73, In2 2.62, In1 2.66, In22 2.70", "H73": "As10 1.73", "C74": "H79 1.09, H80 1.09, C75 1.51, In8 2.40"}, "bader_charges_e": {"In8": 0.86, "As10": -0.64, "H73": 0.08, "C74": -0.37}, "gap_eV": {"r²SCAN+rVV10": 1.7, "HSE06-D3(BJ)": 2.05}, "dipole_e_Å": 0.27}, {"state": "the path's end", "is": "a minimum", "energy_eV": -1.09, "lengths_Å": {"C74–H73": 1.09, "In8–C74": 3.17, "As10–H73": 3.45}, "bonded_neighbours_Å": {"In8": "As20 2.60, As5 2.61, As4 2.61", "As10": "In1 2.61, In2 2.61, In22 2.66", "H73": "C74 1.09", "C74": "H73 1.09, H79 1.10, H80 1.10, C75 1.52"}, "bader_charges_e": {"In8": 0.78, "As10": -0.69, "H73": 0.01, "C74": 0.02}, "gap_eV": {"r²SCAN+rVV10": 1.8, "HSE06-D3(BJ)": 2.14}, "dipole_e_Å": 0.24}, {"state": "the surface after the step", "is": "a minimum", "bonded_neighbours_Å": {"In8": "As20 2.60, As5 2.61, As4 2.61", "As10": "In1 2.61, In2 2.61, In22 2.65"}, "bader_charges_e": {"In8": 0.74, "As10": -0.68}, "gap_eV": {"r²SCAN+rVV10": 1.79, "HSE06-D3(BJ)": 2.13}, "band_edges_from_the_vacuum_eV": {"r²SCAN+rVV10": {"highest_filled": -5.36, "lowest_empty": -3.57}, "HSE06-D3(BJ)": {"highest_filled": -5.51, "lowest_empty": -3.38}}, "dipole_e_Å": 0.12}, {"state": "the leaving gas", "is": "a molecule of C₂H₆", "lengths_Å": {"C74–H73": 1.09}, "bonded_neighbours_Å": {"H73": "C74 1.09", "C74": "H73 1.09, H80 1.09, H79 1.09, C75 1.52"}, "bader_charges_e": {"H73": -0.02, "C74": 0.06}, "homo_lumo_gap_eV": {"r²SCAN+rVV10": 8.38, "HSE06-D3(BJ)": 8.78}}]}, "structures": {"about": "Positions in Å of the reacting groups and the atoms that hold them, with the vacuum along +z. The slab is periodic in its plane, so two bonded atoms may be printed a cell apart. The minima and saddles are r²SCAN+rVV10's.", "the path's start": "In1 -0.26 11.78 15.50; In2 4.58 11.78 15.53; As4 2.17 4.20 16.33; As5 6.41 4.23 16.32; In8 4.28 5.86 16.17; As10 2.16 10.70 15.80; As20 4.32 7.39 13.95; In22 2.21 8.92 13.78; H73 2.16 9.77 16.99; C74 4.16 7.25 17.86; C75 4.45 6.57 19.19; H76 4.36 7.27 20.03; H77 3.77 5.74 19.39; H78 5.47 6.17 19.22; H79 4.84 8.08 17.67; H80 3.14 7.65 17.84", "the saddle": "In1 -0.12 11.65 15.56; In2 4.46 11.69 15.52; As4 2.13 4.20 16.31; As5 6.40 4.32 16.36; In8 4.23 5.82 15.98; As10 2.21 10.48 16.07; As20 4.30 7.43 13.84; In22 2.21 9.01 13.81; H73 2.75 9.09 16.93; C74 3.49 7.70 17.26; C75 3.45 7.56 18.76; H76 2.93 8.39 19.25; H77 2.95 6.64 19.06; H78 4.46 7.53 19.17; H79 4.27 8.29 16.79; H80 2.59 7.48 16.69", "the path's end": "In1 -0.01 11.63 15.55; In2 4.29 11.63 15.55; As4 2.15 4.24 16.28; As5 6.45 4.25 16.28; In8 4.29 5.56 15.58; As10 2.14 10.35 16.27; As20 4.29 7.51 13.86; In22 2.14 9.04 13.96; H73 4.17 8.52 18.38; C74 4.26 7.47 18.12; C75 4.41 6.57 19.34; H76 3.55 6.67 20.00; H77 4.49 5.52 19.06; H78 5.31 6.83 19.90; H79 5.14 7.40 17.46; H80 3.36 7.22 17.54"}, "run_times": ["relaxations with the learned potential PET-MAD and D3(BJ) (80 atoms): 54 s on 8 vCPUs (AMD EPYC).", "search for the step's paths with the learned potential PET-MAD and D3(BJ) (80 atoms): 1,122 s on 16 vCPUs (Intel Xeon).", "r²SCAN+rVV10 relaxation in our DFT code, with the learned potential PET-MAD choosing the steps, 3 runs (72 to 80 atoms): 80 to 205 s each on 16 vCPUs (AMD EPYC, Intel Xeon).", "r²SCAN+rVV10 single point in our DFT code, with a search for lower electronic states, 7 runs (72 to 80 atoms): 139 to 492 s each on 16 vCPUs (AMD EPYC, Intel Xeon, Intel Xeon 6975P-C, Intel Xeon Platinum 8488C).", "r²SCAN+rVV10 search for saddles and their ends in our DFT code, with the learned potential PET-MAD choosing the steps (80 atoms): 1,272 s on 16 vCPUs (AMD EPYC).", "r²SCAN+rVV10 relaxation of a molecule in our DFT code, with the learned potential PET-MAD choosing the steps (8 atoms): 20 s on 8 vCPUs (AMD EPYC).", "r²SCAN+rVV10 single point of a molecule in our DFT code, with a search for lower electronic states (8 atoms): 17 s on 8 vCPUs (AMD EPYC).", "rev-vdW-DF2 single point of a molecule in our DFT code, with a search for lower electronic states (8 atoms): 51 s on 8 vCPUs (Intel Xeon).", "RPBE single point of a molecule in our DFT code, with a search for lower electronic states (8 atoms): 11 s on 8 vCPUs (AMD EPYC).", "HSE06-D3(BJ) single point of a molecule in our DFT code, with a search for lower electronic states (8 atoms): 59 s on 8 vCPUs (Intel Xeon).", "ωB97M-V single point of a molecule in our DFT code, with a search for lower electronic states (8 atoms): 45 s on 8 vCPUs (AMD EPYC).", "rev-vdW-DF2 single point in our DFT code, with a search for lower electronic states (80 atoms): 179 s on 16 vCPUs (Intel Xeon).", "RPBE single point in our DFT code, with a search for lower electronic states (80 atoms): 87 s on 16 vCPUs (AMD EPYC).", "HSE06-D3(BJ) single point in our DFT code, with a search for lower electronic states (80 atoms): 31 s on one H100.", "ωB97M-V single point in our DFT code, with a search for lower electronic states (80 atoms): 84 s on one H100.", "rev-vdW-DF2 single points on 3 structures in our DFT code, with a search for lower electronic states (80 atoms): 389 s on 16 vCPUs (Intel Xeon).", "RPBE single points on 3 structures in our DFT code, with a search for lower electronic states (80 atoms): 944 s on 16 vCPUs (Intel Xeon).", "HSE06-D3(BJ) single points on 3 structures in our DFT code, with a search for lower electronic states (80 atoms): 77 s on one H100.", "ωB97M-V single points on 3 structures in our DFT code, with a search for lower electronic states (80 atoms): 267 s on one H100.", "r²SCAN+rVV10 force constants by finite differences in our DFT code, 4 runs (72 to 80 atoms): 657 to 4,884 s each on 16 vCPUs (AMD EPYC, Intel Xeon, Intel Xeon Platinum 8488C).", "r²SCAN+rVV10 force constants by finite differences in our DFT code (8 atoms): 364 s on 8 vCPUs (Intel Xeon)."]}